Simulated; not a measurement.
{"material": "monolayer InSe on Ta₂Se", "family": "contacts to monolayer semiconductors", "design": {"channel": "InSe", "contact": "Ta2Se", "face": null}, "system": "monolayer InSe on Ta₂Se", "channel": "InSe", "contact": "Ta₂Se", "contact_structure": "tetragonal", "contact_face": "(001)", "method": "One unstrained sheet on a slab of the contact, relaxed in r²SCAN+rVV10 by our DFT code, with 0.1 eV of Gaussian smearing, from a structure that the learned potential PET-MAD had chosen and relaxed. The free sheet's HSE06 band edges, with spin–orbit shifts from r²SCAN in VASP, are placed by the electrostatic potential at the sheet's innermost atoms. The values are the cells' weighted mean.", "check_against_measurements": {"summary": "Against published spectra of 18 monolayers on clean conductors (such as those of Bruix et al.), hole barriers were 0.20 eV off (root mean square, and 0.64 at worst), and the change from one channel to another 0.13 eV off, while three monolayer transistors' electron barriers (Xing et al. and Liu et al.) were 0.16 to 0.63 eV under the calculated ones. The change from one contact to another is much less sure: in those spectra it was 0.23 eV off, no better than predicting no change (0.20), and in devices, mostly of thicker flakes that were calculated as one sheet, it was 0.34 eV off against 0.42, a gain that rests on one laboratory's series, with only 5 of 14 large calculated changes measured at half their size or more. One more measured contact gave no result, as its relaxation didn't settle. A later comparison, with one spectrum each of MoSSe, WSSe, PtTe₂, phosphorene, arsenene and PbI₂ (such as that of Sakano et al.), was worse: their hole barriers were 0.38 eV off (0.73 for phosphorene), and a change of channel 0.41 eV, against 0.73 for predicting none. Beyond those, only the dichalcogenides of Mo and W, PtSe₂, InSe and GaSe were compared. The other properties, the metallic compounds and most of the other contacts weren't.", "properties": {"electron barrier": {"bar": "missed, with an error of 0.23 eV in a change of contact in spectra, against 0.20 for predicting no change, though it met the bar in devices and, over all the spectra, for a change of channel", "least_change_taken_as_resolved": "0.45 eV"}, "hole barrier": {"bar": "missed, with an error of 0.23 eV in a change of contact in spectra, against 0.20 for predicting no change, though it met the bar in devices and, over all the spectra, for a change of channel", "least_change_taken_as_resolved": "0.45 eV"}}, "failed": {"a barrier's change between two contacts, against spectra": "an error in a change of 0.23 eV, against a bar of 0.40 and 0.20 for predicting no change, though it beat that against devices"}}, "limits": "This is an ideal, clean and static contact to an undoped sheet, unlike a metal that is evaporated straight onto one. The free sheet's edges are moved rigidly, which leaves out the contact's screening of the gap and the mixing of their states. Barriers read from transistors can be far lower. Only pure Fe, Co and Ni have spin, and no charge density wave is looked for, though a contact's free top layer can relax into one. The sheet can shift one thin slab's work function by up to about 0.3 eV.", "definitions": "The electron barrier is the sheet's conduction edge less the Fermi level, and the hole barrier the Fermi level less its valence edge. The spacing is between the two facing planes of atoms. The work of separation parts the two without letting either relax.", "free_sheet": {"structure": "GaSe type", "lattice_A": [4.007, 4.007], "ionisation_energy_eV": 6.473, "electron_affinity_eV": 4.061}, "values": {"electron_barrier_eV": 0.08, "hole_barrier_eV": 2.332, "work_function_of_slab_underside_eV": 3.811, "vacuum_level_change_on_adding_sheet_eV": 0.35, "rigid_work_of_separation_J_per_m2": 0.327, "spacing_between_outer_planes_A": 3.145}, "cells": [{"contact_thickness": "1 layer", "contact_strains": [0.0416, -0.037], "area_A2": 125.15, "weight": 1, "values": {"electron_barrier_eV": 0.08, "hole_barrier_eV": 2.332, "work_function_of_slab_underside_eV": 3.811, "vacuum_level_change_on_adding_sheet_eV": 0.35, "rigid_work_of_separation_J_per_m2": 0.327, "spacing_between_outer_planes_A": 3.145}, "largest_force_eV_per_A": 0.013, "structure_from_learned_potential": {"cell_A": [[-2.004, 10.411, 0.0], [-12.021, 0.0, 0.0], [0.0, 0.0, 29.765]], "symbols": ["In", "In", "Se", "Se", "In", "In", "Se", "Se", "In", "In", "Se", "Se", "In", "In", "Se", "Se", "In", "In", "Se", "Se", "In", "In", "Se", "Se", "In", "In", "Se", "Se", "In", "In", "Se", "Se", "In", "In", "Se", "Se", "Se", "Se", "Se", "Se", "Se", "Se", "Se", "Se", "Se", "Se", "Se", "Ta", "Ta", "Ta", "Ta", "Ta", "Ta", "Ta", "Ta", "Ta", "Ta", "Ta", "Ta", "Ta", "Ta", "Ta", "Ta", "Ta", "Ta", "Ta", "Ta", "Ta", "Ta", "Ta", "Ta", "Ta", "Ta", "Ta", "Ta", "Ta", "Ta", "Ta", "Ta", "Ta", "Ta", "Ta", "Ta", "Ta", "Ta", "Ta", "Ta", "Ta", "Ta", "Ta", "Ta", "Se", "Se", "Se", "Se", "Se", "Se", "Se", "Se", "Se", "Se", "Se"], "positions_A": [[-16.467, 8.863, 21.476], [-16.478, 8.848, 18.678], [-16.475, 11.171, 22.761], [-16.486, 11.147, 17.358], [-18.473, 12.322, 21.47], [-18.483, 12.297, 18.669], [-18.479, 14.638, 22.745], [-18.486, 14.619, 17.394], [-20.486, 15.79, 21.469], [-20.506, 15.764, 18.67], [-20.481, 18.11, 22.738], [-20.499, 18.098, 17.417], [-12.468, 8.848, 21.468], [-12.482, 8.819, 18.668], [-12.468, 11.167, 22.738], [-12.478, 11.152, 17.414], [-14.478, 12.326, 21.471], [-14.501, 12.305, 18.674], [-14.47, 14.642, 22.745], [-14.492, 14.631, 17.401], [-16.475, 15.806, 21.477], [-16.495, 15.797, 18.68], [-16.474, 18.115, 22.761], [-16.496, 18.1, 17.363], [-8.466, 8.861, 21.474], [-8.49, 8.848, 18.678], [-8.459, 11.173, 22.753], [-8.483, 11.165, 17.386], [-10.46, 12.337, 21.479], [-10.475, 12.328, 18.682], [-10.464, 14.644, 22.765], [-10.48, 14.623, 17.354], [-12.46, 15.797, 21.473], [-12.47, 15.775, 18.672], [-12.468, 18.109, 22.754], [-12.475, 18.084, 17.374], [-4.913, 8.523, 14.204], [-3.274, 5.683, 14.198], [-1.639, 2.843, 14.2], [-0.0, 0.003, 14.207], [-9.469, 9.469, 14.196], [-7.833, 6.628, 14.206], [-6.193, 3.788, 14.202], [-4.551, 0.952, 14.197], [-12.384, 7.576, 14.197], [-10.742, 4.739, 14.201], [-9.102, 1.898, 14.202], [-2.272, 0.479, 12.97], [-2.636, 8.053, 12.97], [-0.996, 5.21, 12.97], [-11.38, 2.371, 12.976], [-6.826, 1.427, 12.969], [-7.188, 8.994, 12.972], [-5.553, 6.158, 12.976], [-3.914, 3.319, 12.97], [-11.747, 9.946, 12.973], [-10.105, 7.104, 12.969], [-8.465, 4.266, 12.971], [-4.914, 8.52, 11.366], [-3.277, 5.68, 11.364], [-1.639, 2.839, 11.365], [-0.0, -0.0, 11.367], [-9.47, 9.465, 11.364], [-7.832, 6.624, 11.366], [-6.193, 3.786, 11.365], [-4.551, 0.947, 11.364], [-12.384, 7.572, 11.364], [-10.743, 4.733, 11.366], [-9.104, 1.895, 11.366], [-2.277, 0.473, 9.823], [-2.641, 8.045, 9.823], [-1.002, 5.205, 9.823], [-11.384, 2.366, 9.823], [-6.83, 1.42, 9.823], [-7.195, 8.991, 9.823], [-5.555, 6.152, 9.823], [-3.916, 3.312, 9.823], [-11.748, 9.938, 9.823], [-10.109, 7.098, 9.823], [-8.47, 4.259, 9.823], [-4.918, 8.518, 8.217], [-3.279, 5.679, 8.217], [-1.639, 2.839, 8.217], [0.0, 0.0, 8.217], [-9.471, 9.464, 8.217], [-7.832, 6.625, 8.217], [-6.193, 3.786, 8.217], [-4.554, 0.946, 8.217], [-12.386, 7.572, 8.217], [-10.746, 4.732, 8.217], [-9.107, 1.893, 8.217], [-2.277, 0.473, 7.0], [-2.641, 8.045, 7.0], [-1.002, 5.205, 7.0], [-11.384, 2.366, 7.0], [-6.83, 1.42, 7.0], [-7.195, 8.991, 7.0], [-5.555, 6.152, 7.0], [-3.916, 3.312, 7.0], [-11.748, 9.938, 7.0], [-10.109, 7.098, 7.0], [-8.47, 4.259, 7.0]]}, "structure_after_dft": {"cell_A": [[-2.004, 10.411, 0.0], [-12.021, 0.0, 0.0], [0.0, 0.0, 29.765]], "symbols": ["In", "In", "Se", "Se", "In", "In", "Se", "Se", "In", "In", "Se", "Se", "In", "In", "Se", "Se", "In", "In", "Se", "Se", "In", "In", "Se", "Se", "In", "In", "Se", "Se", "In", "In", "Se", "Se", "In", "In", "Se", "Se", "Se", "Se", "Se", "Se", "Se", "Se", "Se", "Se", "Se", "Se", "Se", "Ta", "Ta", "Ta", "Ta", "Ta", "Ta", "Ta", "Ta", "Ta", "Ta", "Ta", "Ta", "Ta", "Ta", "Ta", "Ta", "Ta", "Ta", "Ta", "Ta", "Ta", "Ta", "Ta", "Ta", "Ta", "Ta", "Ta", "Ta", "Ta", "Ta", "Ta", "Ta", "Ta", "Ta", "Ta", "Ta", "Ta", "Ta", "Ta", "Ta", "Ta", "Ta", "Ta", "Ta", "Se", "Se", "Se", "Se", "Se", "Se", "Se", "Se", "Se", "Se", "Se"], "positions_A": [[-16.47, 8.853, 21.441], [-16.465, 8.861, 18.656], [-16.479, 11.162, 22.722], [-16.472, 11.159, 17.345], [-18.477, 12.31, 21.434], [-18.472, 12.309, 18.646], [-18.483, 14.628, 22.701], [-18.47, 14.629, 17.383], [-20.492, 15.78, 21.432], [-20.493, 15.781, 18.646], [-20.485, 18.1, 22.695], [-20.483, 18.113, 17.4], [-12.472, 8.837, 21.432], [-12.47, 8.835, 18.645], [-12.472, 11.158, 22.694], [-12.463, 11.165, 17.398], [-14.483, 12.316, 21.435], [-14.486, 12.321, 18.649], [-14.474, 14.632, 22.703], [-14.477, 14.647, 17.388], [-16.48, 15.798, 21.441], [-16.481, 15.811, 18.657], [-16.477, 18.105, 22.723], [-16.483, 18.113, 17.349], [-8.471, 8.853, 21.438], [-8.474, 8.863, 18.654], [-8.463, 11.164, 22.713], [-8.47, 11.177, 17.368], [-10.463, 12.328, 21.442], [-10.461, 12.34, 18.658], [-10.467, 14.634, 22.726], [-10.468, 14.636, 17.34], [-12.463, 15.786, 21.438], [-12.456, 15.789, 18.651], [-12.472, 18.099, 22.712], [-12.46, 18.096, 17.362], [-4.918, 8.518, 14.224], [-3.28, 5.678, 14.226], [-1.642, 2.838, 14.228], [-0.003, -0.002, 14.227], [-9.473, 9.464, 14.227], [-7.835, 6.623, 14.228], [-6.195, 3.783, 14.225], [-4.554, 0.945, 14.223], [-12.387, 7.57, 14.223], [-10.746, 4.732, 14.223], [-9.108, 1.893, 14.225], [-2.277, 0.473, 12.994], [-2.642, 8.045, 12.994], [-1.003, 5.205, 12.996], [-11.386, 2.364, 12.999], [-6.831, 1.42, 12.995], [-7.197, 8.989, 12.998], [-5.558, 6.15, 12.999], [-3.917, 3.311, 12.996], [-11.75, 9.936, 12.998], [-10.109, 7.097, 12.995], [-8.47, 4.259, 12.993], [-4.918, 8.517, 11.38], [-3.279, 5.678, 11.38], [-1.64, 2.839, 11.38], [-0.0, -0.0, 11.381], [-9.472, 9.464, 11.38], [-7.833, 6.625, 11.381], [-6.193, 3.785, 11.38], [-4.554, 0.946, 11.379], [-12.386, 7.571, 11.379], [-10.747, 4.732, 11.38], [-9.108, 1.893, 11.38], [-2.277, 0.473, 9.848], [-2.641, 8.045, 9.848], [-1.002, 5.205, 9.848], [-11.384, 2.366, 9.848], [-6.83, 1.42, 9.848], [-7.195, 8.991, 9.848], [-5.555, 6.152, 9.848], [-3.916, 3.312, 9.848], [-11.748, 9.938, 9.848], [-10.109, 7.098, 9.848], [-8.47, 4.259, 9.848], [-4.918, 8.518, 8.235], [-3.279, 5.679, 8.235], [-1.639, 2.839, 8.235], [0.0, 0.0, 8.235], [-9.471, 9.464, 8.235], [-7.832, 6.625, 8.235], [-6.193, 3.786, 8.235], [-4.554, 0.946, 8.235], [-12.386, 7.572, 8.235], [-10.746, 4.732, 8.235], [-9.107, 1.893, 8.235], [-2.277, 0.473, 7.002], [-2.641, 8.045, 7.002], [-1.002, 5.205, 7.002], [-11.384, 2.366, 7.002], [-6.83, 1.42, 7.002], [-7.195, 8.991, 7.002], [-5.555, 6.152, 7.002], [-3.916, 3.312, 7.002], [-11.748, 9.938, 7.002], [-10.109, 7.098, 7.002], [-8.47, 4.259, 7.002]]}}], "notes_on_the_results": {"notes": ["in the slab's own method the sheet's conduction edge lies at −0.07 eV from the Fermi level, so with 0.1 eV of smearing electrons enter that band and hold the Fermi level there; the electron barrier uses HSE06's edge with its spin–orbit shift, which lies at +0.15 eV from that one"]}, "run_times": ["starting structure from the learned potential PET-MAD (102 atoms): 54 s on 16 vCPUs (AMD EPYC).", "r²SCAN+rVV10 relaxation in our DFT code (102 atoms): 495 s on 60 vCPUs (AMD EPYC).", "r²SCAN+rVV10 single point in our DFT code (102 atoms): 188 s on 60 vCPUs (AMD EPYC).", "r²SCAN+rVV10 single points on the whole and its two parts in our DFT code (102 atoms): 382 s on 60 vCPUs (AMD EPYC)."]}